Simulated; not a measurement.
{"guest": "Mo", "face": "CoSi₂(111)", "about": "Mo in place of Si, from the face inwards. That bears on whether it gathers at the face of a growing film of CoSi2, or is buried in it. The face was cut from the crystal with a = 5.35 Å, with Si outermost. ", "method": "Plane-wave PAW DFT in VASP 6.6.1, with its usual datasets at 450 eV. rev-vdW-DF2 made the structures, from the proposals of the learned potential PET-MAD. RPBE, BEEF-vdW and r²SCAN+rVV10 are single points on those, with all lengths scaled to each one's own lattice. The face is an ideal one, in a small cell with no other defect, and energies are electronic unless they say otherwise. The slab is Co16Si32, 10.7 Å thick with its lowest 12 atoms held, in a cell of 0.50 nm² by 24.3 Å. Its k-mesh is 3×3 for structures and 5×5 for energies, which are extrapolated from a Gaussian smearing of 0.2 eV, and have a dipole correction. The slab's runs have no spin, and each state was tested for a magnet from one start in rev-vdW-DF2. Against rev-vdW-DF2's, lengths are +0.7% in RPBE, +0.2% in BEEF-vdW, -0.7% in r²SCAN+rVV10. The guest is counted from solid Mo, and the atom that it replaces from solid Si, which needn't be in equilibrium with this compound.", "search": "One Si atom was replaced in each of 4 of its planes. At each site, PET-MAD relaxed 32 starts up to 1.5 Å off the site, and DFT the lowest one or two that stayed within 2.4 Å of it and left the other atoms on theirs. Any structure in which whole planes of the film had slid was set aside, even if lower, since these values are for the unfaulted film. The guest may be lower between the atoms, on top of the face, or where a neighbour has filled the site, none of which is sought here, and nor is any barrier.", "known_errors": ["Our check against measurements, mostly quoted ones, had only lone atoms in pure metals, with no halogen and only two on a lattice site. It added the interstitials' zero-point energies. For the deepest H's energy against the enthalpy of solution in the bulk, in 14 cases (H), rev-vdW-DF2 was off by a mean 0.11 eV (24% of their mean size), and by 21% in the changes between them, which met our mark. The first figure is 42% in RPBE, 52% in BEEF-vdW and 23% in r²SCAN+rVV10. For the face's state against the deepest, beside the enthalpy of segregation, in 15 cases (C, S, Si and H), rev-vdW-DF2 was off by a mean 0.29 eV (23% of their mean size), and by 56% in the changes between them, which missed our mark. The first figure is 25% in RPBE, 25% in BEEF-vdW and 30% in r²SCAN+rVV10. Those on a lattice site were off by 0.70 eV (50%) and 0.75 eV (79%), against measurements that we had marked beforehand as weak.", "In random samples, the differences between a case's states and tops moved by a mean 0.01 eV (1% of their mean size) and at most 0.10 eV, in 174 cases, with two more k-points each way in rev-vdW-DF2. Lone atoms' formation energies then moved by a mean 0.01 eV (1% of their mean size) and at most 0.14 eV, in 171 cases. The Bader charges' grid wasn't tested.", "Our DFT code, a second code with its own datasets, differed on the energies between states and tops by a mean 0.02 eV (1% of their mean size) and at most 0.14 eV, in 122 cases, and in r²SCAN+rVV10 by a mean 0.02 eV (1% of their mean size) and at most 0.15 eV, in 122 cases. It didn't repeat the formation energies.", "On lattice sites, a larger slab moved those differences in rev-vdW-DF2 by a mean 0.11 eV (13% of their mean size) and at most 0.53 eV, in 18 cases, and the formation energies by a mean 0.09 eV (5% of their mean size) and at most 0.59 eV, in 20 cases.", "Between the atoms, a larger slab moved those differences in rev-vdW-DF2 by a mean 0.08 eV (4% of their mean size) and at most 0.37 eV, in 9 cases, and the formation energies by a mean 0.05 eV (4% of their mean size) and at most 0.20 eV, in 9 cases.", "With three times the starts, on the same potential, 1 of 119 states and 1 of 15 tops were new or over 0.05 eV lower."], "sites": [{"site_under_the_outermost_atoms_Å": 0.0, "the_guest_lies": "beside or over the vacancy, rather than in it", "formation_energy_eV": {"rev-vdW-DF2": 1.02, "RPBE": 0.69, "BEEF-vdW": 0.69, "r²SCAN+rVV10": 1.09, "range": "0.40 eV, 46% of their mean size", "signs": "agree"}, "energy_over_that_at_6.1_Å_eV": {"rev-vdW-DF2": 0.5, "RPBE": 0.21, "BEEF-vdW": 0.12, "r²SCAN+rVV10": 0.45, "range": "0.38 eV, 119% of their mean size", "signs": "agree"}, "in_rev-vdW-DF2": {"move_off_the_site_Å": 2.08, "height_over_the_clean_face's_outermost_atoms_Å": -2.08, "nearest_neighbours_Å": {"Si": [2.45, 2.45, 2.45, 2.5, 2.5, 2.5, 2.54], "Co": [2.62, 2.62, 2.62, 2.73, 2.73, 2.73]}, "bader_charge_e": 0.27, "largest_move_of_a_film_atom_Å": 0.28, "it_and_its_neighbours_Å": "Mo 0.00 0.00 -2.08; Si -2.01 -1.16 -1.27; Si 0.00 2.32 -1.27; Si 2.01 -1.16 -1.27; Si 1.99 1.15 -3.05; Si -1.99 1.15 -3.05; Si 0.00 -2.30 -3.05; Si 0.00 0.00 -4.62; Co 1.93 1.12 -0.71; Co -1.93 1.12 -0.71; Co 0.00 -2.23 -0.71; Co -1.90 -1.10 -3.70; Co 1.90 -1.10 -3.70; Co 0.00 2.19 -3.70"}}, {"site_under_the_outermost_atoms_Å": 1.5, "the_guest_lies": "in the site", "formation_energy_eV": {"rev-vdW-DF2": 0.78, "RPBE": 0.73, "BEEF-vdW": 0.82, "r²SCAN+rVV10": 0.86, "range": "0.13 eV, 16% of their mean size", "signs": "agree"}, "energy_over_that_at_6.1_Å_eV": {"rev-vdW-DF2": 0.26, "RPBE": 0.24, "BEEF-vdW": 0.26, "r²SCAN+rVV10": 0.21, "range": "0.05 eV, 21% of their mean size", "signs": "agree"}, "in_rev-vdW-DF2": {"move_off_the_site_Å": 0.14, "height_over_the_clean_face's_outermost_atoms_Å": -1.32, "nearest_neighbours_Å": {"Co": [2.31, 2.31, 2.31, 2.4], "Si": [2.61, 2.61, 2.61, 2.74, 2.74, 2.74]}, "bader_charge_e": 0.65, "largest_move_of_a_film_atom_Å": 0.07, "it_and_its_neighbours_Å": "Mo 0.00 0.00 -1.32; Co 1.91 -1.10 -0.64; Co 0.00 2.20 -0.64; Co -1.91 -1.10 -0.64; Co 0.00 0.00 -3.72; Si 1.94 1.12 0.01; Si 0.00 -2.24 0.01; Si -1.94 1.12 0.01; Si -1.89 -1.09 -2.97; Si 0.00 2.19 -2.97; Si 1.89 -1.09 -2.97"}}, {"site_under_the_outermost_atoms_Å": 4.5, "the_guest_lies": "in the site", "formation_energy_eV": {"rev-vdW-DF2": 0.54, "RPBE": 0.51, "BEEF-vdW": 0.59, "r²SCAN+rVV10": 0.67, "range": "0.16 eV, 28% of their mean size", "signs": "agree"}, "energy_over_that_at_6.1_Å_eV": {"rev-vdW-DF2": 0.02, "RPBE": 0.02, "BEEF-vdW": 0.02, "r²SCAN+rVV10": 0.03, "range": "0.01 eV, of values near zero", "signs": "too near zero to tell"}, "in_rev-vdW-DF2": {"move_off_the_site_Å": 0.05, "height_over_the_clean_face's_outermost_atoms_Å": -4.49, "nearest_neighbours_Å": {"Co": [2.33, 2.33, 2.33, 2.35], "Si": [2.69, 2.69, 2.69, 2.71, 2.71, 2.71]}, "bader_charge_e": 0.67, "largest_move_of_a_film_atom_Å": 0.13, "it_and_its_neighbours_Å": "Mo 0.00 0.00 -4.49; Co 1.90 -1.10 -3.72; Co -1.90 -1.10 -3.72; Co 0.00 2.19 -3.72; Co 0.00 0.00 -6.85; Si -1.89 -1.09 -6.06; Si 1.89 -1.09 -6.06; Si 0.00 2.19 -6.06; Si -1.90 1.10 -2.91; Si 1.90 1.10 -2.91; Si 0.00 -2.20 -2.91"}}, {"site_under_the_outermost_atoms_Å": 6.1, "the_guest_lies": "in the site", "formation_energy_eV": {"rev-vdW-DF2": 0.52, "RPBE": 0.49, "BEEF-vdW": 0.57, "r²SCAN+rVV10": 0.65, "range": "0.16 eV, 29% of their mean size", "signs": "agree"}, "in_rev-vdW-DF2": {"move_off_the_site_Å": 0.03, "height_over_the_clean_face's_outermost_atoms_Å": -6.06, "nearest_neighbours_Å": {"Co": [2.32, 2.32, 2.32, 2.36], "Si": [2.69, 2.69, 2.69, 2.71, 2.71, 2.71]}, "bader_charge_e": 0.67, "largest_move_of_a_film_atom_Å": 0.12, "it_and_its_neighbours_Å": "Mo 0.00 0.00 -6.06; Co 0.00 -2.19 -6.84; Co -1.90 1.10 -6.84; Co 1.90 1.10 -6.84; Co 0.00 0.00 -3.70; Si -1.89 1.09 -4.49; Si 0.00 -2.18 -4.49; Si 1.89 1.09 -4.49; Si 1.90 -1.10 -7.65; Si -1.90 -1.10 -7.65; Si 0.00 2.20 -7.65"}}], "run_times": ["a search with the learned potential PET-MAD, 5 runs (48 atoms): 41 to 49 s each on 16 vCPUs (AMD EPYC, Intel Xeon).", "rev-vdW-DF2 single point on a slab in our DFT code, 5 runs (48 atoms): 41 to 153 s each on 16 vCPUs (Intel Xeon).", "r²SCAN+rVV10 single point on a slab in our DFT code, 5 runs (48 atoms): 100 to 185 s each on 16 vCPUs (Intel Xeon)."]}